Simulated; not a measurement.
{"formula": "Ca3La3Sn4", "space_group": "Amm2", "property": "Mössbauer parameters", "of": {"nucleus": "119Sn"}, "method": {"name": "r²SCAN", "program": "dft", "known_error": "In our tests its isomer shifts missed 27 measured ones by 0.12 mm/s on average, and its splittings were typically a quarter off, and too large for tin(II)."}, "notes": ["The parameters are for atoms at rest. Velocities are for the γ ray of 23.87 keV. The splitting has the sign of eQVzz, for the excited level's tabulated quadrupole moment Q of −132 mb (Stone, IAEA, INDC(NDS)-0833, 2021). A site's number counts its element's sites in the structure's order.", "The hyperfine field rests on the calculated magnetic order, leaves out its orbital and dipolar parts, and isn't given as a value. At Sb in Pd₂MnSb it was 15% too large (Phys. Rev. C 13, OSTI 7362589).", "The isomer shift is against CaSnO₃ or SnO₂, from the density at the nucleus by a straight line that is fitted to the measured shifts of 27 sites. How well it ranks similar crystals hasn't been tested.", "Spin–orbit coupling is left out, which can move the gradients at and beside Sn. In our tests it moved some heavy elements' by next to nothing, and Bi's in Bi₂Se₃ by over half.", "The gradients are those of the magnetic state, whose order, uneven filling of the orbitals or slight distortion can give a site a gradient or an asymmetry that the structure's symmetry forbids."], "caution": "The crystal's structure or ground state is in some doubt; see the notes after the results.", "values": {"sites": {"Sn1": {"isomer_shift_mm_per_s": 1.89, "quadrupole_splitting_mm_per_s": -1.71, "Vzz_1e21_V_per_m2": 20.6, "asymmetry": 0.07, "Vzz_axis": "along c (towards a neighbouring Sn)", "contact_hyperfine_field_T": null}, "Sn2": {"isomer_shift_mm_per_s": 1.86, "quadrupole_splitting_mm_per_s": -1.39, "Vzz_1e21_V_per_m2": 16.7, "asymmetry": 0.16, "Vzz_axis": "along c (towards a neighbouring Sn)", "contact_hyperfine_field_T": null}, "Sn3": {"isomer_shift_mm_per_s": 1.88, "quadrupole_splitting_mm_per_s": -1.45, "Vzz_1e21_V_per_m2": 17.4, "asymmetry": 0.12, "Vzz_axis": "towards a neighbouring Sn", "contact_hyperfine_field_T": null}}, "mean_isomer_shift_mm_per_s": 1.88}, "structure": {"cell": {"a": 4.762, "b": 11.691, "c": 11.681}, "sites": [["Ca", "2a", 0, 0, 0], ["Ca", "4e", 0.5, 0.249, 0.0766], ["La", "2a", 0, 0, 0.6566], ["La", "4d", 0, 0.174, 0.3268], ["Sn", "2b", 0.5, 0, 0.203], ["Sn", "2b", 0.5, 0, 0.4514], ["Sn", "4e", 0.5, 0.1247, 0.8266]], "relaxed_in": "r²SCAN", "starting_structure": "a calculated one from the Alexandria database"}, "ground_state": {"method": "r²SCAN", "program": "dft", "energy_above_hull_meV_per_atom": 32, "magnetic_order": "ferromagnetic", "kind_of_order_is_decided_in_this_method": false}, "notes_on_the_results": {"notes": ["At Sn1 the calculation gives a contact hyperfine field of +2.3 T, counted as positive along the crystal's net spin moment.", "At Sn2 the calculation gives a contact hyperfine field of +1.3 T, counted as positive along the crystal's net spin moment.", "At Sn3 the calculation gives a contact hyperfine field of +1.0 T, counted as positive along the crystal's net spin moment.", "By Löwdin's projections, Sn1's valence shell holds 1.41 s and 3.27 p electrons, of which the p orbital along the axis of Vzz holds 0.88 electrons, and the two across it 1.20 each on average; Sn2's valence shell holds 1.38 s and 3.18 p electrons, of which the p orbital along the axis of Vzz holds 0.87 electrons, and the two across it 1.16 each on average; Sn3's valence shell holds 1.39 s and 3.25 p electrons, of which the p orbital along the axis of Vzz holds 0.88 electrons, and the two across it 1.18 each on average. These counts move charge from anions to cations, so they compare only between sites with like neighbours, and to about 0.03 electron. In our tests such counts followed large changes of a gradient, but not always those of about 10%. In a few test crystals an s electron was worth about +3.6 mm/s of shift, and a p electron −0.4.", "The remaining notes are on the crystal's structure and ground state.", "The magnetic order is undecided, since no order with opposed spins was tried. DFT often gives a metal weak moments that the real one lacks, so this one's may not be real."]}, "run_times": {"this_property": ["r²SCAN single point with electric field gradients, 2 runs (10 atoms, spin-polarised): 2.8 min (576 k-points) and 4.4 min (1,200 k-points) on 16 vCPUs (AMD EPYC).", "r²SCAN single point (10 atoms, 252 k-points, spin-polarised): 1.7 min on 16 vCPUs (AMD EPYC).", "Together these used 2.4 vCPU-hours."]}}